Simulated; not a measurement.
{"defect": "N in place of O", "place": "5.9 Å into the monoclinic HfO₂ from interface 2, monoclinic HfO₂(001) over amorphous SiO₂", "stack": "monoclinic HfO₂(001) on amorphous SiO₂", "series": ["N on the O site in a stack of monoclinic HfO₂(001) on amorphous SiO₂, by its depth at interface 2, monoclinic HfO₂(001) over amorphous SiO₂"], "model": "The clean cell has 267 atoms and is 11.5 × 11.6 Å in the plane. It repeats 13 Å of monoclinic HfO₂ and 14 Å of amorphous SiO₂, with no vacuum. The periodic stack has 13 Å of monoclinic HfO₂(001), at its own lattice, and 14 Å of amorphous SiO₂, with two abrupt interfaces and no hydrogen. The glass was melted and quenched between the crystal's faces, with springs to keep the crystal whole, on the learned potential NEP89, and then annealed on the learned potential PET-MAD, while a restraint kept the layers from polarising along the normal. This one was chosen from 8 that r²SCAN relaxed, by their energies, gaps, built-in fields and odd coordinations. r²SCAN aged it by keeping whichever of 377 local disturbances lowered it, and relaxed its atoms and its period. It is one model of many possible local structures.", "method": "Plane-wave PAW DFT in our DFT code, with waves that fade out about a cutoff of 510 eV and end at 561, the one k-point (¼, ¼, ¼) and 0.01 eV of Gaussian smearing. The meta-GGA r²SCAN and the screened hybrid HSE06 each relaxed all the atoms, at a fixed lattice. The learned potential PET-MAD, which knows no charge, relaxed 44 starts near this site and proposed 10 forms. Rough neutral single points, and then the relaxed states' orbitals, suggested which charges could be stable with the Fermi level between about -0.2 and 5.9 eV on HSE06's scale below. No charge past ±4 was tried, nor past ±2 in a cell that differs from the clean one only by an O atom or an added H. This case is an exception, as its search went on to +5. r²SCAN relaxed the likeliest forms, and some that were built by rule, with the charge +5, +4, +3, +2, +1, 0, −1, −2 or −3. In each charge that it held, it also relaxed any new form among the lowest two that another learned potential found from those forms and 32 or more distortions. That search had two rounds, whose starts and forms are counted together, repeats included. The second had more and other distortions, and handed up to twice as many forms to r²SCAN. In the end each charge's Gaussian was moved across the layers from the defect's centre, by its fitted dipole over that charge and by 4 Å at most. The dipole was fitted again there, and that correction is the one used unless it gave a lower energy. The forms were then ranked again. HSE06 relaxed the lowest of them and further starts, with the charge +5, +4, +3, +2, +1, 0 or −1. Each charge's lowest state was then solved again, in every functional, with a free spin and a search for lower electronic states. A charge counts only if it stays at the defect. Its periodic images are removed by this study's own solution of Komsa and Pasquarello's model, with a Gaussian charge and a fitted dipole between layers of calculated permittivity, lined up at the far atoms. As a check, HSE06 relaxed each state again in a cell of twice the area, without that search. A layer's band edges are calculated apart, in the same functional on a k-mesh, and lined up by the potential at its inner atoms. They are the bulk material's, and lack a thin layer's confinement, though a monolayer's are those of the lone sheet. A crystal's have r²SCAN's shift from spin–orbit coupling, which nothing else has, and a glass's lie in the tails of its bands. No energy has vibrations or temperature.", "known_errors": "Against 10 measured levels of dangling bonds at Si and SiC under SiO₂, HSE06 was 0.58 eV off on average (28% of the gap). That failed our check, as it did no better between like cases than predicting no change. On Si its +1/0 levels were on average 0.31 eV too low (28%), and its 0/−1 levels 0.13 eV too high (12%). On SiC those of a C adatom over a second-layer C, which may not be the measured centre, were 2.01 eV too high (62%). Against 46 measured levels of main-group defects in bulk crystals, placed in the middle of such stacks' channels, HSE06 gave a value for 43, and was 0.13 eV off on average (7% of the gap). That missed our marks, but beat predicting no change between like cases. Against 24 measured levels of transition metals placed likewise, HSE06 was 0.18 eV off on average (13% of the gap). That passed our check. Against 9 measured levels in insulators, which are less surely assigned, HSE06 gave a value for 7, and was 0.54 eV off on average (8% of the insulator's calculated gap), mostly too low. That missed our marks, but beat predicting no change between like cases. Against 36 measured valence offsets at insulators, HSE06 was 0.73 eV off on average (36% of their size), mostly too low. That missed our marks, but beat predicting no change between like cases. HSE06's isotropic hyperfine couplings were a median of 22% from 9 measured ones. That missed our marks, but beat predicting no change between like cases. This stack's HSE06 barrier for holes from monoclinic HfO₂ into amorphous SiO₂, as a mean over its interfaces, is 0.44 eV (43%) under the median of 2 laboratories' measurements. A 4×4 k-mesh moved r²SCAN's formation energies of seven defects by up to 0.03 eV (about 1%) in a stack on Si that is 12 Å wide, and a Si vacancy's by 0.18 eV (about 5%) in one of 11 Å. The search for forms had one round unless the method says two, and it can miss a lower one, above all in a glass. After one round, a harder search put some charge over 0.1 eV lower in r²SCAN in 18 of 70 random defects, by 0.55 eV on average (19% of those formation energies) and up to 1.3. After two, a third round did so in 8 of 50 others, by 0.47 eV on average (23% of those formation energies) and up to 1.0. A state with fewer than two unpaired electrons had our DFT code's light search for lower electronic states, and its standard one lowered none of 180 such states. In 139 defects, VASP's r²SCAN levels on the same structures differed by 0.02 eV on average (0.8% of the first layer's HSE06 gap).", "notes": ["In HSE06's charge +5 and +4 every held start rebonded, so that the defect left the site at which it was made, or spread into the glass. A level to a charge that stayed includes that rearrangement, which needn't be undone when the carrier returns.", "In HSE06 these atoms have left their sites in the clean stack, by up to 2.4 Å: in charge +3 and +1, O124. The energies and levels of such a charge include that rearrangement.", "A cell of twice the area moves HSE06's energy of charge +5 by +0.51 eV and +4 by +0.31 eV, so the values aren't converged to better than that.", "In HSE06 the far atoms' potential fits the model of charge +5 poorly, so its correction is less sure."], "conventions": "Edges, levels and orbitals count from each functional's own valence edge of monoclinic HfO₂, where that layer comes nearest to the defect. A formation energy has the Fermi level there, and exchanges atoms with N₂ molecules and O₂ molecules. Atoms keep their numbers in the clean stack. The near atoms' places count from the defect's centre, with z across the layers. Each is at its periodic image nearest that, so a bond may cross the cell's edge. An IAO charge is an atom's charge in our DFT code's intrinsic atomic orbitals. A distortion includes any shift of whole layers against each other, which so small a cell can exaggerate.", "the_site_in_the_clean_stack_in_HSE06": {"atoms": [{"atom": "O51", "bonds_angstrom": ["Hf 2.047", "Hf 2.050", "Hf 2.107"], "bond_angles_degrees": [106.0, 110.1, 142.6], "iao_charge": -0.75}]}, "band_edges_eV": {"HSE06": {"monoclinic HfO₂": {"valence": 0.0, "conduction": 5.68}, "amorphous SiO₂": {"valence": -0.59, "conduction": 6.88}}, "HISS": {"monoclinic HfO₂": {"valence": 0.0, "conduction": 6.51}, "amorphous SiO₂": {"valence": -0.65, "conduction": 7.89}}, "TASK": {"monoclinic HfO₂": {"valence": 0.0, "conduction": 5.51}, "amorphous SiO₂": {"valence": -0.53, "conduction": 7.97}}, "r²SCAN": {"monoclinic HfO₂": {"valence": 0.0, "conduction": 4.58}, "amorphous SiO₂": {"valence": -0.48, "conduction": 5.88}}, "G₀W₀ from HSE06, in the bulk crystal, on HSE06's scale, with no like correction to the defect's levels": {"known_error": "G₀W₀'s edges aren't shown to be better than the hybrids'. It has no vertex terms or vibrations, its gap of Si is 1.41 eV, or 26% over the 1.12 measured at room temperature, and a start from r²SCAN made seven crystals' gaps 6 to 15% narrower.", "monoclinic HfO₂": {"valence": -0.84, "conduction": 5.76}}}, "lowest held charges as the Fermi level rises through the gap of monoclinic HfO₂": {"HSE06": ["+5", "+4", "+3", "0", "−1"], "HISS": ["+5", "+4", "+3", "+2", "0", "−1"], "TASK": ["+5", "+4", "+3", "+2", "0", "−1"], "r²SCAN": ["+5", "+4", "+3", "0", "−1"]}, "charge_transition_levels": [{"charges": "+5/+4", "eV": {"HSE06": 0.71, "HISS": 0.99, "TASK": 0.37, "r²SCAN": 0.04}, "against monoclinic HfO₂": {"in the gap": ["HSE06", "HISS", "TASK", "r²SCAN"]}, "in_HSE06": {"both_charges_can_be_the_lowest": true, "mass_weighted_distortion_angstrom_root_u": 3.4, "from the edges of monoclinic HfO₂, eV": {"over_valence": 0.71, "under_conduction": 4.97}, "from the edges of amorphous SiO₂, eV": {"over_valence": 1.31, "under_conduction": 6.17}, "at the fixed atoms of charge +5": {"vertical_level_eV": 2.07, "relaxation_energy_eV": 1.35}, "eV in a cell of twice the area": 0.51}}, {"charges": "+4/+3", "eV": {"HSE06": 1.78, "HISS": 2.32, "TASK": 1.28, "r²SCAN": 0.99}, "against monoclinic HfO₂": {"in the gap": ["HSE06", "HISS", "TASK", "r²SCAN"]}, "in_HSE06": {"both_charges_can_be_the_lowest": true, "mass_weighted_distortion_angstrom_root_u": 4.6, "note": "The two charges differ in their bonds, so the distortion and any relaxation energy include that rebonding, which may have a barrier.", "from the edges of monoclinic HfO₂, eV": {"over_valence": 1.78, "under_conduction": 3.9}, "from the edges of amorphous SiO₂, eV": {"over_valence": 2.37, "under_conduction": 5.1}, "at the fixed atoms of charge +4": {"vertical_level_eV": 3.76}, "at the fixed atoms of charge +3": {"vertical_level_eV": 0.0}, "eV in a cell of twice the area": 1.6}}, {"charges": "+3/+2", "eV": {"HSE06": 2.16, "HISS": 2.59, "TASK": 1.37, "r²SCAN": 1.3}, "against monoclinic HfO₂": {"in the gap": ["HSE06", "HISS", "TASK", "r²SCAN"]}, "in_HSE06": {"both_charges_can_be_the_lowest": false, "mass_weighted_distortion_angstrom_root_u": 14.2, "note": "The two charges differ in their bonds, so the distortion and any relaxation energy include that rebonding, which may have a barrier.", "from the edges of monoclinic HfO₂, eV": {"over_valence": 2.16, "under_conduction": 3.52}, "from the edges of amorphous SiO₂, eV": {"over_valence": 2.75, "under_conduction": 4.72}, "at the fixed atoms of charge +2": {"vertical_level_eV": -0.08}, "eV in a cell of twice the area": 2.09}}, {"charges": "+3/0", "eV": {"HSE06": 2.12, "HISS": 2.61, "TASK": 1.41, "r²SCAN": 1.3}, "against monoclinic HfO₂": {"in the gap": ["HSE06", "HISS", "TASK", "r²SCAN"]}, "in_HSE06": {"both_charges_can_be_the_lowest": true, "mass_weighted_distortion_angstrom_root_u": 19.5, "note": "The two charges differ in their bonds, so the distortion and any relaxation energy include that rebonding, which may have a barrier.", "from the edges of monoclinic HfO₂, eV": {"over_valence": 2.12, "under_conduction": 3.56}, "from the edges of amorphous SiO₂, eV": {"over_valence": 2.71, "under_conduction": 4.76}, "eV in a cell of twice the area": 2.08}}, {"charges": "+2/+1", "eV": {"HSE06": 2.08, "HISS": 2.68, "TASK": 1.59, "r²SCAN": 1.34}, "against monoclinic HfO₂": {"in the gap": ["HSE06", "HISS", "TASK", "r²SCAN"]}, "in_HSE06": {"both_charges_can_be_the_lowest": false, "mass_weighted_distortion_angstrom_root_u": 3.8, "from the edges of monoclinic HfO₂, eV": {"over_valence": 2.08, "under_conduction": 3.6}, "from the edges of amorphous SiO₂, eV": {"over_valence": 2.68, "under_conduction": 4.8}, "at the fixed atoms of charge +2": {"vertical_level_eV": 3.39, "relaxation_energy_eV": 1.3}, "at the fixed atoms of charge +1": {"vertical_level_eV": 0.7, "relaxation_energy_eV": 1.38}, "eV in a cell of twice the area": 2.04}}, {"charges": "+1/0", "eV": {"HSE06": 2.12, "HISS": 2.56, "TASK": 1.28, "r²SCAN": 1.26}, "against monoclinic HfO₂": {"in the gap": ["HSE06", "HISS", "TASK", "r²SCAN"]}, "in_HSE06": {"both_charges_can_be_the_lowest": false, "mass_weighted_distortion_angstrom_root_u": 13.3, "note": "The two charges differ in their bonds, so the distortion and any relaxation energy include that rebonding, which may have a barrier.", "from the edges of monoclinic HfO₂, eV": {"over_valence": 2.12, "under_conduction": 3.57}, "from the edges of amorphous SiO₂, eV": {"over_valence": 2.71, "under_conduction": 4.76}, "at the fixed atoms of charge 0": {"vertical_level_eV": 0.32, "relaxation_energy_eV": 1.8}, "eV in a cell of twice the area": 2.1}}, {"charges": "0/−1", "eV": {"HSE06": 2.16, "HISS": 2.87, "TASK": 1.54, "r²SCAN": 1.43}, "against monoclinic HfO₂": {"in the gap": ["HSE06", "HISS", "TASK", "r²SCAN"]}, "in_HSE06": {"both_charges_can_be_the_lowest": true, "mass_weighted_distortion_angstrom_root_u": 3.2, "from the edges of monoclinic HfO₂, eV": {"over_valence": 2.16, "under_conduction": 3.52}, "from the edges of amorphous SiO₂, eV": {"over_valence": 2.75, "under_conduction": 4.72}, "at the fixed atoms of charge 0": {"vertical_level_eV": 3.41, "relaxation_energy_eV": 1.25}, "at the fixed atoms of charge −1": {"vertical_level_eV": 0.95, "relaxation_energy_eV": 1.21}, "eV in a cell of twice the area": 2.17}}], "U = E(q+1) + E(q−1) − 2E(q), in eV, by q": {"+2": {"HSE06": -0.08, "HISS": 0.1, "TASK": 0.22, "r²SCAN": 0.04}, "+1": {"HSE06": 0.03, "HISS": -0.12, "TASK": -0.3, "r²SCAN": -0.08}, "0": {"HSE06": 0.04, "HISS": 0.31, "TASK": 0.26, "r²SCAN": 0.17}}, "charge_states": [{"charge": "+5", "formation_energy_eV": {"HSE06": -3.21, "HISS": -5.38, "r²SCAN": 0.64}, "in_HSE06": {"net_spin_moment_mu_B": 0, "atoms": [{"atom": "N268", "bonds_angstrom": {"O56": 1.247, "O81": 1.252, "Hf15": 2.522}, "bond_angles_degrees": [110.7, 122.1, 126.6], "iao_charge": 0.38}, {"atom": "Hf35", "bonds_angstrom": {"O97": 2.019, "O106": 2.023, "O124": 2.112, "O78": 2.144, "O118": 2.168, "O62": 2.178, "O56": 2.583}, "iao_charge": 1.53, "iao_charge_in_the_clean_stack": 1.54}, {"atom": "O81", "bonds_angstrom": {"N268": 1.252, "Hf29": 2.265, "Hf21": 2.426, "Hf20": 2.51}, "bond_angles_degrees": [94.0, 94.9, 103.5, 106.4, 118.7, 141.4], "iao_charge": -0.33, "iao_charge_in_the_clean_stack": -0.75}, {"atom": "Hf39", "bonds_angstrom": {"O80": 2.004, "O98": 2.01, "O108": 2.119, "O124": 2.121, "O111": 2.182, "O70": 2.351}, "iao_charge": 1.59, "iao_charge_in_the_clean_stack": 1.58}, {"atom": "Hf45", "bonds_angstrom": {"O249": 1.914, "O138": 2.03, "O117": 2.127, "O255": 2.129, "O98": 2.205, "O106": 2.268}, "iao_charge": 1.61, "iao_charge_in_the_clean_stack": 1.57}, {"atom": "O124", "bonds_angstrom": {"Hf35": 2.112, "Hf39": 2.121, "Hf29": 2.134}, "bond_angles_degrees": [106.4, 113.9, 139.5], "iao_charge": -0.8, "iao_charge_in_the_clean_stack": -0.77}, {"atom": "Hf49", "bonds_angstrom": {"O191": 1.917, "O114": 2.034, "O141": 2.084, "O244": 2.092, "O108": 2.235, "O255": 2.498}, "iao_charge": 1.62, "iao_charge_in_the_clean_stack": 1.58}, {"atom": "Hf50", "bonds_angstrom": {"O266": 1.933, "O130": 2.042, "O135": 2.068, "O111": 2.104, "O133": 2.18, "O104": 2.225}, "iao_charge": 1.61, "iao_charge_in_the_clean_stack": 1.61}], "new_bonds_angstrom": {"Hf15–N268": 2.52, "Hf20–O81": 2.51, "Hf21–O81": 2.43, "Hf29–O124": 2.13, "Hf35–O124": 2.11, "Hf49–O255": 2.5, "O56–N268": 1.25, "O81–N268": 1.25}, "broken_bonds_angstrom": {"Hf35–O81": 3.5, "Hf39–O81": 4.14, "Hf45–O124": 4.01, "Hf49–O124": 3.91, "Hf50–O255": 3.58}, "largest_move_of_a_host_atom_angstrom": {"within 5 Å": 2.63, "beyond": 1.23}, "localised_orbitals": [{"eV": 1.56, "spin": "both", "filling": 0.0, "share_on_the_near_atoms": 0.95, "largest_shares": {"N268": 0.48, "O56": 0.2, "O81": 0.17}}], "included_correction_for_periodic_images_eV": 0.4, "near_atoms_angstrom": {"O81": [0.07, 0.32, 0.05], "N268": [0.0, 1.55, -0.16], "Hf20": [0.41, -1.23, -1.89], "Hf21": [-2.21, -0.43, 0.47], "O56": [0.63, 2.18, 0.71], "Hf29": [2.11, 0.4, 1.03], "O76": [2.17, -0.85, -0.65], "O86": [-1.58, -1.43, -1.22], "O100": [-0.11, 0.64, -2.59], "O124": [0.79, 0.22, 2.7], "O62": [-1.86, 1.19, 1.79], "O75": [-2.33, 1.43, -0.81], "O54": [-1.46, -2.1, 1.41], "O65": [0.66, -2.96, -0.49], "O69": [3.04, 1.56, -0.44], "Hf15": [-1.01, 2.49, -2.27], "O70": [2.78, -1.24, 1.93], "Hf35": [-0.31, 1.98, 3.11], "O80": [1.11, -3.14, 2.11], "Hf39": [1.11, -1.71, 3.52], "O78": [-0.96, 3.71, 2.01], "O98": [-0.8, -1.82, 4.13], "O97": [1.45, 2.88, 3.5], "O106": [-1.5, 0.99, 4.41], "O108": [2.88, -1.25, 4.59], "O118": [-0.8, 3.43, 4.64], "O117": [-3.17, -1.12, 4.84], "O111": [1.39, -3.54, 4.67], "Hf45": [-1.4, -0.7, 5.93], "O191": [1.26, 1.63, 5.8], "O114": [3.85, 1.13, 4.68], "O255": [0.64, -1.1, 6.4], "Hf49": [2.65, 0.36, 6.13], "O104": [0.83, 5.53, 4.38], "O249": [-1.93, 0.87, 6.9], "Hf50": [0.28, -4.65, 6.07], "O130": [-1.52, -5.34, 5.39], "O138": [-2.36, -1.82, 7.32], "O141": [2.99, -1.39, 7.22], "O133": [1.75, -3.46, 7.17], "O244": [4.0, 1.56, 7.18], "O266": [-0.75, -3.76, 7.44], "O135": [1.32, 5.29, 6.98]}}, "change of HSE06's formation energy in a cell of twice the area, eV": 0.51}, {"charge": "+4", "formation_energy_eV": {"HSE06": -2.5, "HISS": -4.39, "r²SCAN": 0.68}, "in_HSE06": {"net_spin_moment_mu_B": 1, "atoms": [{"atom": "N268", "bonds_angstrom": {"O81": 1.348, "O56": 1.351, "Hf15": 2.447}, "bond_angles_degrees": [107.4, 122.6, 130.0], "iao_charge": 0.13}, {"atom": "Hf35", "bonds_angstrom": {"O97": 2.029, "O106": 2.054, "O124": 2.093, "O78": 2.154, "O62": 2.176, "O118": 2.198, "O56": 2.393}, "iao_charge": 1.54, "iao_charge_in_the_clean_stack": 1.54}, {"atom": "O81", "bonds_angstrom": {"N268": 1.348, "Hf29": 2.232, "Hf21": 2.264, "Hf20": 2.455}, "bond_angles_degrees": [88.4, 97.3, 102.1, 108.4, 113.9, 146.5], "iao_charge": -0.45, "iao_charge_in_the_clean_stack": -0.75}, {"atom": "Hf39", "bonds_angstrom": {"O80": 2.006, "O98": 2.021, "O124": 2.077, "O108": 2.119, "O111": 2.207, "O70": 2.329}, "iao_charge": 1.58, "iao_charge_in_the_clean_stack": 1.58}, {"atom": "Hf45", "bonds_angstrom": {"O249": 1.919, "O138": 2.038, "O117": 2.118, "O255": 2.134, "O98": 2.195, "O106": 2.261}, "iao_charge": 1.6, "iao_charge_in_the_clean_stack": 1.57}, {"atom": "O124", "bonds_angstrom": {"Hf39": 2.077, "Hf35": 2.093, "Hf29": 2.19}, "bond_angles_degrees": [107.6, 108.8, 143.7], "iao_charge": -0.79, "iao_charge_in_the_clean_stack": -0.77}, {"atom": "Hf49", "bonds_angstrom": {"O191": 1.912, "O114": 2.033, "O141": 2.084, "O244": 2.093, "O108": 2.227, "O255": 2.494}, "iao_charge": 1.61, "iao_charge_in_the_clean_stack": 1.58}, {"atom": "Hf50", "bonds_angstrom": {"O266": 1.937, "O130": 2.04, "O135": 2.07, "O111": 2.098, "O133": 2.187, "O104": 2.213}, "iao_charge": 1.61, "iao_charge_in_the_clean_stack": 1.61}], "new_bonds_angstrom": {"Hf15–N268": 2.45, "Hf20–O81": 2.45, "Hf21–O81": 2.26, "Hf29–O124": 2.19, "Hf35–O124": 2.09, "Hf49–O255": 2.49, "O56–N268": 1.35, "O81–N268": 1.35}, "broken_bonds_angstrom": {"Hf35–O81": 3.45, "Hf39–O81": 4.05, "Hf45–O124": 3.94, "Hf49–O124": 3.84, "Hf50–O255": 3.59}, "largest_move_of_a_host_atom_angstrom": {"within 5 Å": 2.6, "beyond": 1.24}, "hirshfeld_spins": {"N268": 0.59, "O56": 0.15, "O81": 0.14}, "hyperfine_couplings_MHz": [{"atom": "N268", "isotope": "N-14", "isotropic": 47.4, "principal_values": [3.6, 5.7, 133.0]}, {"atom": "O56", "isotope": "O-17", "isotropic": -17.4, "principal_values": [-69.9, 7.5, 10.1]}, {"atom": "O81", "isotope": "O-17", "isotropic": -15.7, "principal_values": [-63.5, 6.9, 9.4]}, {"atom": "Hf21", "isotope": "Hf-177", "isotropic": 19.9, "principal_values": [18.1, 18.3, 23.4]}], "localised_orbitals": [{"eV": -0.23, "spin": "up", "filling": 1.0, "share_on_the_near_atoms": 0.63, "largest_shares": {"N268": 0.29, "O56": 0.12, "O81": 0.11}}, {"eV": 3.39, "spin": "down", "filling": 0.0, "share_on_the_near_atoms": 0.94, "largest_shares": {"N268": 0.53, "O56": 0.13, "O81": 0.12}}], "included_correction_for_periodic_images_eV": 0.27, "near_atoms_angstrom": {"O81": [-0.01, 0.21, 0.1], "N268": [-0.01, 1.53, -0.17], "Hf21": [-2.15, -0.43, 0.46], "Hf20": [0.42, -1.2, -1.85], "Hf29": [2.03, 0.45, 0.97], "O56": [0.63, 2.15, 0.85], "O76": [2.21, -0.84, -0.67], "O86": [-1.58, -1.46, -1.23], "O100": [-0.11, 0.62, -2.61], "O124": [0.79, 0.22, 2.75], "O75": [-2.35, 1.43, -0.82], "O62": [-1.91, 1.2, 1.8], "O54": [-1.45, -2.12, 1.41], "O65": [0.68, -2.96, -0.47], "Hf15": [-0.97, 2.46, -2.21], "O69": [3.05, 1.58, -0.47], "O70": [2.74, -1.21, 1.91], "Hf35": [-0.3, 1.98, 3.05], "O80": [1.11, -3.14, 2.11], "Hf39": [1.11, -1.69, 3.5], "O78": [-1.01, 3.74, 2.02], "O98": [-0.8, -1.83, 4.13], "O106": [-1.5, 0.99, 4.39], "O97": [1.45, 2.9, 3.5], "O108": [2.88, -1.25, 4.59], "O118": [-0.8, 3.43, 4.62], "O117": [-3.18, -1.12, 4.84], "O111": [1.39, -3.54, 4.67], "Hf45": [-1.4, -0.68, 5.9], "O114": [3.83, 1.13, 4.66], "O191": [1.26, 1.64, 5.82], "O255": [0.63, -1.09, 6.39], "Hf49": [2.64, 0.35, 6.11], "O104": [0.83, 5.53, 4.38], "O249": [-1.92, 0.88, 6.88], "Hf50": [0.28, -4.65, 6.07], "O130": [-1.52, -5.33, 5.4], "O138": [-2.35, -1.81, 7.31], "O141": [2.98, -1.37, 7.22], "O133": [1.75, -3.46, 7.16], "O244": [4.0, 1.55, 7.16], "O266": [-0.74, -3.76, 7.45], "O135": [1.32, 5.29, 6.97]}}, "change of HSE06's formation energy in a cell of twice the area, eV": 0.31}, {"charge": "+3", "formation_energy_eV": {"HSE06": -0.72, "HISS": -2.07, "r²SCAN": 1.67}, "in_HSE06": {"net_spin_moment_mu_B": 0, "atoms": [{"atom": "N268", "bonds_angstrom": {"O81": 1.426, "O56": 1.483, "Hf29": 2.145, "Hf15": 2.474}, "bond_angles_degrees": [69.4, 73.2, 105.3, 117.1, 118.4, 161.5], "iao_charge": -0.13}, {"atom": "Hf35", "bonds_angstrom": {"O97": 2.045, "O124": 2.06, "O106": 2.076, "O78": 2.167, "O62": 2.175, "O118": 2.223, "O56": 2.274}, "iao_charge": 1.54, "iao_charge_in_the_clean_stack": 1.54}, {"atom": "O81", "bonds_angstrom": {"N268": 1.426, "Hf21": 2.135, "Hf29": 2.205, "Hf20": 2.408}, "bond_angles_degrees": [68.6, 98.9, 101.3, 101.4, 122.6, 152.3], "iao_charge": -0.48, "iao_charge_in_the_clean_stack": -0.75}, {"atom": "Hf39", "bonds_angstrom": {"O80": 2.008, "O98": 2.038, "O124": 2.044, "O108": 2.116, "O111": 2.242, "O70": 2.294}, "iao_charge": 1.58, "iao_charge_in_the_clean_stack": 1.58}, {"atom": "Hf45", "bonds_angstrom": {"O249": 1.924, "O138": 2.047, "O117": 2.113, "O255": 2.136, "O98": 2.19, "O106": 2.243}, "iao_charge": 1.6, "iao_charge_in_the_clean_stack": 1.57}, {"atom": "O124", "bonds_angstrom": {"Hf39": 2.044, "Hf35": 2.06, "Hf29": 2.279}, "bond_angles_degrees": [104.2, 108.7, 146.7], "iao_charge": -0.78, "iao_charge_in_the_clean_stack": -0.77}, {"atom": "Hf49", "bonds_angstrom": {"O191": 1.909, "O114": 2.03, "O141": 2.084, "O244": 2.098, "O108": 2.222, "O255": 2.481}, "iao_charge": 1.6, "iao_charge_in_the_clean_stack": 1.58}, {"atom": "Hf50", "bonds_angstrom": {"O266": 1.943, "O130": 2.037, "O135": 2.074, "O111": 2.093, "O133": 2.192, "O104": 2.199}, "iao_charge": 1.6, "iao_charge_in_the_clean_stack": 1.61}], "new_bonds_angstrom": {"Hf15–N268": 2.47, "Hf20–O81": 2.41, "Hf21–O81": 2.13, "Hf29–O124": 2.28, "Hf29–N268": 2.14, "Hf35–O124": 2.06, "Hf49–O255": 2.48, "O56–N268": 1.48, "O81–N268": 1.43}, "broken_bonds_angstrom": {"Hf35–O81": 3.46, "Hf39–O81": 3.92, "Hf45–O124": 3.89, "Hf49–O124": 3.76, "Hf50–O255": 3.59}, "largest_move_of_a_host_atom_angstrom": {"within 5 Å": 2.58, "beyond": 1.25}, "localised_orbitals": [{"eV": 0.29, "spin": "both", "filling": 1.0, "share_on_the_near_atoms": 0.91, "largest_shares": {"N268": 0.45, "O81": 0.14, "O56": 0.13}}], "included_correction_for_periodic_images_eV": 0.19, "near_atoms_angstrom": {"O81": [-0.08, 0.07, 0.15], "N268": [0.34, 1.36, -0.31], "Hf29": [1.95, 0.57, 0.87], "Hf21": [-2.13, -0.43, 0.47], "Hf20": [0.42, -1.21, -1.83], "O56": [0.53, 2.17, 0.92], "O76": [2.24, -0.81, -0.71], "O86": [-1.58, -1.5, -1.24], "O100": [-0.14, 0.56, -2.66], "O75": [-2.3, 1.43, -0.79], "O124": [0.78, 0.25, 2.8], "O62": [-1.95, 1.21, 1.83], "O54": [-1.46, -2.14, 1.41], "O65": [0.7, -2.97, -0.47], "Hf15": [-0.91, 2.41, -2.16], "O70": [2.69, -1.16, 1.88], "O69": [3.12, 1.64, -0.5], "Hf35": [-0.31, 1.98, 3.02], "O80": [1.11, -3.14, 2.1], "Hf39": [1.11, -1.66, 3.46], "O78": [-1.05, 3.77, 2.05], "O98": [-0.81, -1.82, 4.13], "O106": [-1.53, 1.01, 4.39], "O97": [1.44, 2.93, 3.51], "O108": [2.86, -1.25, 4.57], "O118": [-0.81, 3.44, 4.62], "O117": [-3.2, -1.11, 4.84], "O111": [1.38, -3.53, 4.67], "Hf45": [-1.41, -0.66, 5.89], "O114": [3.8, 1.15, 4.63], "O191": [1.24, 1.66, 5.83], "O255": [0.62, -1.07, 6.4], "Hf49": [2.62, 0.36, 6.08], "O104": [0.82, 5.55, 4.39], "O249": [-1.93, 0.89, 6.89], "Hf50": [0.27, -4.63, 6.05], "O130": [-1.54, -5.32, 5.41], "O138": [-2.36, -1.8, 7.3], "O141": [2.97, -1.35, 7.22], "O133": [1.74, -3.44, 7.16], "O244": [3.98, 1.56, 7.14], "O266": [-0.75, -3.74, 7.44], "O135": [1.3, 5.3, 6.97]}}, "change of HSE06's formation energy in a cell of twice the area, eV": 0.13, "higher_forms_without_the_electronic_search": {"HSE06": [{"eV_higher": 0.88, "net_spin_moment_mu_B": 2, "new_bonds_angstrom": {"Hf20–N268": 2.36, "Hf21–N268": 2.25, "Hf29–O124": 2.36, "Hf29–N268": 2.34, "Hf35–O124": 2.04, "Hf49–O255": 2.5, "O81–N268": 1.24}, "broken_bonds_angstrom": {"Hf35–O81": 3.52, "Hf45–O124": 3.77, "Hf49–O124": 3.45, "Hf50–O255": 3.57}}], "r²SCAN": [{"eV_higher": 0.71, "net_spin_moment_mu_B": 2, "new_bonds_angstrom": {"Hf20–N268": 2.35, "Hf21–N268": 2.25, "Hf29–O124": 2.37, "Hf29–N268": 2.32, "Hf35–O124": 2.05, "Hf49–O255": 2.5, "O81–N268": 1.26}, "broken_bonds_angstrom": {"Hf35–O81": 3.5, "Hf45–O124": 3.76, "Hf49–O124": 3.43, "Hf50–O255": 3.57}}, {"eV_higher": 3.0, "net_spin_moment_mu_B": 0, "new_bonds_angstrom": {"Hf20–O127": 2.22, "Hf20–N268": 2.21, "Hf29–N268": 2.21, "O76–N268": 1.28}, "broken_bonds_angstrom": {"Hf29–O76": 2.85}}]}}, {"charge": "+2", "formation_energy_eV": {"HSE06": 1.44, "HISS": 0.52, "r²SCAN": 2.97}, "in_HSE06": {"net_spin_moment_mu_B": 1, "atoms": [{"atom": "N268", "bonds_angstrom": {"O81": 1.36, "Hf29": 2.164, "Hf21": 2.169, "Hf20": 2.706}, "bond_angles_degrees": [75.7, 94.1, 94.2, 102.0, 150.5, 165.6], "iao_charge": -0.29}, {"atom": "Hf45", "bonds_angstrom": {"O249": 1.931, "O138": 2.076, "O117": 2.107, "O255": 2.116, "O98": 2.205, "O106": 2.212}, "iao_charge": 1.6, "iao_charge_in_the_clean_stack": 1.57}, {"atom": "O124", "bonds_angstrom": {"Hf39": 2.051, "Hf49": 2.148, "Hf35": 2.26}, "bond_angles_degrees": [104.5, 121.5, 133.8], "iao_charge": -0.8, "iao_charge_in_the_clean_stack": -0.77}, {"atom": "Hf50", "bonds_angstrom": {"O266": 1.938, "O130": 2.045, "O135": 2.067, "O111": 2.097, "O104": 2.192, "O133": 2.212}, "iao_charge": 1.6, "iao_charge_in_the_clean_stack": 1.61}, {"atom": "O255", "bonds_angstrom": {"Si157": 1.653, "Hf45": 2.116, "Hf49": 2.403}, "bond_angles_degrees": [91.6, 120.7, 144.5], "iao_charge": -0.88, "iao_charge_in_the_clean_stack": -0.87}], "new_bonds_angstrom": {"Hf20–N268": 2.71, "Hf21–N268": 2.17, "Hf29–N268": 2.16, "Hf35–O124": 2.26, "Hf49–O255": 2.4, "O81–N268": 1.36}, "broken_bonds_angstrom": {"Hf45–O124": 3.11, "Hf50–O255": 3.51}, "largest_move_of_a_host_atom_angstrom": {"within 5 Å": 1.21, "beyond": 1.22}, "hirshfeld_spins": {"N268": 0.65, "O81": 0.16}, "hyperfine_couplings_MHz": [{"atom": "N268", "isotope": "N-14", "isotropic": 30.2, "principal_values": [-9.8, -7.8, 108.1]}, {"atom": "O81", "isotope": "O-17", "isotropic": -12.7, "principal_values": [-65.5, 11.9, 15.5]}, {"atom": "Hf35", "isotope": "Hf-177", "isotropic": 22.4, "principal_values": [20.3, 20.4, 26.4]}, {"atom": "O56", "isotope": "O-17", "isotropic": -3.9, "principal_values": [-12.5, 0.3, 0.6]}], "localised_orbitals": [{"eV": -0.37, "spin": "up", "filling": 1.0, "share_on_the_near_atoms": 0.57, "largest_shares": {"N268": 0.28, "O81": 0.13}}, {"eV": -0.17, "spin": "up", "filling": 1.0, "share_on_the_near_atoms": 0.57, "largest_shares": {"N268": 0.24, "O81": 0.17, "O249": 0.06, "O56": 0.05}}, {"eV": 0.07, "spin": "down", "filling": 1.0, "share_on_the_near_atoms": 0.84, "largest_shares": {"N268": 0.38, "O81": 0.24}}, {"eV": 3.14, "spin": "down", "filling": 0.0, "share_on_the_near_atoms": 0.94, "largest_shares": {"N268": 0.57, "O81": 0.13}}], "included_correction_for_periodic_images_eV": 0.06, "near_atoms_angstrom": {"N268": [0.0, -0.15, 0.59], "O81": [0.24, -0.12, 1.93], "Hf29": [2.0, 0.66, 0.77], "Hf21": [-2.15, -0.45, 0.52], "Hf20": [0.44, -1.22, -1.85], "O86": [-1.55, -1.41, -1.27], "O76": [2.24, -0.77, -0.78], "O100": [-0.02, 0.66, -2.52], "O56": [0.82, 2.27, 1.17], "O75": [-2.22, 1.45, -0.81], "O62": [-1.99, 1.21, 1.81], "O54": [-1.58, -2.25, 1.33], "O65": [0.7, -2.96, -0.5], "O70": [2.64, -1.06, 1.85], "Hf15": [-0.97, 2.47, -2.23], "O69": [3.13, 1.67, -0.59], "Hf35": [-0.16, 1.89, 3.06], "Hf39": [1.12, -1.62, 3.51], "O124": [1.04, 0.32, 4.16], "O98": [-0.83, -1.89, 4.09], "O106": [-1.59, 1.01, 4.35], "O117": [-3.2, -1.14, 4.82], "O111": [1.4, -3.46, 4.64], "Hf45": [-1.42, -0.64, 5.82], "Hf49": [2.38, 0.38, 5.84], "O255": [0.56, -1.08, 6.42], "O104": [0.82, 5.63, 4.37], "O249": [-1.92, 0.91, 6.85], "Hf50": [0.27, -4.56, 6.03], "O130": [-1.52, -5.32, 5.4], "O138": [-2.36, -1.77, 7.28], "Si157": [1.48, -1.85, 7.56], "O133": [1.78, -3.39, 7.15], "O266": [-0.73, -3.7, 7.44], "O135": [1.3, 5.39, 6.97]}}, "change of HSE06's formation energy in a cell of twice the area, eV": 0.06, "higher_forms_without_the_electronic_search": {"HSE06": [{"eV_higher": 0.22, "net_spin_moment_mu_B": 1, "new_bonds_angstrom": {"Hf20–N268": 2.34, "Hf21–O81": 2.23, "Hf21–N268": 2.17, "Hf29–O124": 2.38, "Hf29–N268": 2.19, "Hf35–O124": 2.05, "Hf49–O255": 2.49, "O81–N268": 1.35}, "broken_bonds_angstrom": {"Hf35–O81": 3.43, "Hf39–O81": 2.87, "Hf45–O124": 3.75, "Hf49–O124": 3.43, "Hf50–O255": 3.57}}], "r²SCAN": [{"eV_higher": 0.23, "net_spin_moment_mu_B": 1, "new_bonds_angstrom": {"Hf20–N268": 2.34, "Hf21–O81": 2.23, "Hf21–N268": 2.17, "Hf29–O124": 2.38, "Hf29–N268": 2.19, "Hf35–O124": 2.05, "Hf49–O255": 2.49, "O81–N268": 1.38}, "broken_bonds_angstrom": {"Hf35–O81": 3.43, "Hf39–O81": 2.86, "Hf45–O124": 3.74, "Hf49–O124": 3.41, "Hf50–O255": 3.57}}, {"eV_higher": 0.77, "net_spin_moment_mu_B": 1, "new_bonds_angstrom": {"Hf15–N268": 2.25, "Hf20–N268": 2.25, "Hf21–O81": 2.14, "Hf29–N268": 2.67, "Hf35–O124": 2.14, "Hf49–O255": 2.37, "O100–N268": 1.41}, "broken_bonds_angstrom": {"Hf35–O81": 2.89, "Hf45–O124": 3.35, "Hf50–O255": 3.55}}, {"eV_higher": 1.29, "net_spin_moment_mu_B": 1, "new_bonds_angstrom": {"Hf20–O127": 2.3, "Hf20–N268": 2.16, "Hf29–N268": 2.16, "O76–N268": 1.4}, "broken_bonds_angstrom": {"Hf20–O76": 2.91}}, {"eV_higher": 1.46, "net_spin_moment_mu_B": 1, "new_bonds_angstrom": {"Hf20–O127": 2.81, "Hf20–N268": 2.12, "Hf29–N268": 2.12, "O76–N268": 1.4}}]}}, {"charge": "+1", "formation_energy_eV": {"HSE06": 3.52, "HISS": 3.2, "r²SCAN": 4.31}, "in_HSE06": {"net_spin_moment_mu_B": 0, "atoms": [{"atom": "N268", "bonds_angstrom": {"O81": 1.496, "Hf21": 2.079, "Hf29": 2.084, "Hf20": 2.391}, "bond_angles_degrees": [74.1, 92.8, 99.1, 99.3, 150.0, 160.5], "iao_charge": -0.57}, {"atom": "Hf45", "bonds_angstrom": {"O249": 1.934, "O138": 2.086, "O117": 2.096, "O255": 2.115, "O106": 2.199, "O98": 2.202}, "iao_charge": 1.59, "iao_charge_in_the_clean_stack": 1.57}, {"atom": "O124", "bonds_angstrom": {"Hf39": 2.049, "Hf49": 2.152, "Hf35": 2.224}, "bond_angles_degrees": [105.2, 119.8, 134.9], "iao_charge": -0.8, "iao_charge_in_the_clean_stack": -0.77}, {"atom": "Hf50", "bonds_angstrom": {"O266": 1.945, "O130": 2.04, "O135": 2.07, "O111": 2.092, "O104": 2.182, "O133": 2.217}, "iao_charge": 1.6, "iao_charge_in_the_clean_stack": 1.61}, {"atom": "O255", "bonds_angstrom": {"Si157": 1.649, "Hf45": 2.115, "Hf49": 2.398}, "bond_angles_degrees": [91.7, 120.7, 144.8], "iao_charge": -0.89, "iao_charge_in_the_clean_stack": -0.87}], "new_bonds_angstrom": {"Hf20–N268": 2.39, "Hf21–N268": 2.08, "Hf29–N268": 2.08, "Hf35–O124": 2.22, "Hf49–O255": 2.4, "O81–N268": 1.5}, "broken_bonds_angstrom": {"Hf45–O124": 3.13, "Hf50–O255": 3.53}, "largest_move_of_a_host_atom_angstrom": {"within 5 Å": 1.24, "beyond": 1.22}, "localised_orbitals": [{"eV": 0.13, "spin": "both", "filling": 1.0, "share_on_the_near_atoms": 0.83, "largest_shares": {"N268": 0.39, "O81": 0.2}}, {"eV": 1.0, "spin": "both", "filling": 1.0, "share_on_the_near_atoms": 0.94, "largest_shares": {"N268": 0.58, "O81": 0.13}}], "included_correction_for_periodic_images_eV": 0.01, "near_atoms_angstrom": {"N268": [0.05, -0.16, 0.39], "O81": [0.22, -0.15, 1.87], "Hf21": [-2.01, -0.45, 0.52], "Hf20": [0.45, -1.19, -1.73], "Hf29": [1.95, 0.62, 0.74], "O86": [-1.55, -1.44, -1.3], "O76": [2.35, -0.8, -0.78], "O100": [-0.01, 0.66, -2.52], "O56": [0.86, 2.31, 1.21], "O75": [-2.23, 1.47, -0.82], "O62": [-1.99, 1.23, 1.81], "O54": [-1.57, -2.29, 1.33], "O65": [0.74, -3.02, -0.51], "O70": [2.65, -1.07, 1.85], "Hf15": [-0.97, 2.47, -2.21], "Hf35": [-0.15, 1.85, 3.02], "O69": [3.12, 1.67, -0.6], "Hf39": [1.1, -1.6, 3.44], "O124": [1.03, 0.33, 4.13], "O98": [-0.84, -1.88, 4.09], "O106": [-1.6, 1.0, 4.35], "O117": [-3.22, -1.15, 4.84], "O111": [1.39, -3.46, 4.62], "Hf45": [-1.43, -0.64, 5.81], "Hf49": [2.36, 0.38, 5.81], "O255": [0.55, -1.07, 6.42], "O104": [0.82, 5.62, 4.37], "O249": [-1.92, 0.92, 6.85], "Hf50": [0.27, -4.56, 6.01], "O130": [-1.53, -5.32, 5.4], "O138": [-2.36, -1.76, 7.29], "Si157": [1.47, -1.84, 7.55], "O133": [1.77, -3.39, 7.13], "O266": [-0.73, -3.7, 7.44], "O135": [1.29, 5.39, 6.97]}}, "change of HSE06's formation energy in a cell of twice the area, eV": 0.02, "higher_forms_without_the_electronic_search": {"HSE06": [{"eV_higher": 0.61, "net_spin_moment_mu_B": 2, "new_bonds_angstrom": {"Hf20–N268": 2.46, "Hf21–N268": 2.16, "Hf29–N268": 2.17}}], "r²SCAN": [{"eV_higher": 0.43, "net_spin_moment_mu_B": 2, "new_bonds_angstrom": {"Hf20–N268": 2.43, "Hf21–N268": 2.16, "Hf29–N268": 2.16}}, {"eV_higher": 0.53, "net_spin_moment_mu_B": 0, "new_bonds_angstrom": {"Hf20–N268": 2.15, "Hf21–O81": 2.2, "Hf21–N268": 2.13, "Hf29–O124": 2.28, "Hf29–N268": 2.1, "Hf35–O124": 2.05, "Hf49–O255": 2.5, "O81–N268": 1.52}, "broken_bonds_angstrom": {"Hf35–O81": 3.81, "Hf39–O81": 2.95, "Hf45–O124": 3.78, "Hf49–O124": 3.59, "Hf50–O255": 3.58}}, {"eV_higher": 1.04, "net_spin_moment_mu_B": 0, "new_bonds_angstrom": {"Hf20–O127": 2.76, "Hf20–N268": 2.04, "Hf29–N268": 2.04, "O76–N268": 1.5}, "broken_bonds_angstrom": {"Hf20–O76": 2.94}}, {"eV_higher": 1.09, "net_spin_moment_mu_B": 0, "new_bonds_angstrom": {"Hf15–N268": 2.41, "Hf21–O81": 2.42, "Hf21–N268": 2.43, "Hf29–N268": 2.14, "Hf35–O124": 2.18, "Hf49–O255": 2.44, "O56–N268": 1.56}, "broken_bonds_angstrom": {"Hf45–O124": 3.06, "Hf50–O255": 3.52}}]}}, {"charge": "0", "formation_energy_eV": {"HSE06": 5.64, "HISS": 5.76, "r²SCAN": 5.57}, "in_HSE06": {"net_spin_moment_mu_B": 1, "atoms": [{"atom": "N268", "bonds_angstrom": {"Hf21": 2.102, "Hf29": 2.106, "Hf20": 2.16}, "bond_angles_degrees": [104.5, 108.6, 144.1], "iao_charge": -0.65}], "new_bonds_angstrom": {"Hf20–N268": 2.16, "Hf21–N268": 2.1, "Hf29–N268": 2.11}, "largest_move_of_a_host_atom_angstrom": {"within 5 Å": 0.07, "beyond": 0.03}, "hirshfeld_spins": {"N268": 0.71}, "hyperfine_couplings_MHz": [{"atom": "N268", "isotope": "N-14", "isotropic": 17.2, "principal_values": [-19.1, -18.7, 89.4]}, {"atom": "O100", "isotope": "O-17", "isotropic": -13.8, "principal_values": [-27.2, -7.2, -7.0]}, {"atom": "Hf21", "isotope": "Hf-177", "isotropic": -22.6, "principal_values": [-23.8, -23.0, -21.0]}, {"atom": "Hf29", "isotope": "Hf-177", "isotropic": -20.7, "principal_values": [-23.1, -22.0, -17.1]}], "localised_orbitals": [{"eV": 0.05, "spin": "down", "filling": 1.0, "share_on_the_near_atoms": 0.59, "largest_shares": {"N268": 0.34, "O76": 0.05}}, {"eV": 0.3, "spin": "up", "filling": 1.0, "share_on_the_near_atoms": 0.74, "largest_shares": {"N268": 0.43, "O81": 0.09}}, {"eV": 0.61, "spin": "down", "filling": 1.0, "share_on_the_near_atoms": 0.85, "largest_shares": {"N268": 0.52}}, {"eV": 3.23, "spin": "down", "filling": 0.0, "share_on_the_near_atoms": 0.94, "largest_shares": {"N268": 0.61}}], "included_correction_for_periodic_images_eV": 0.0, "near_atoms_angstrom": {"N268": [0.0, 0.0, 0.0], "Hf21": [-2.01, -0.43, 0.42], "Hf29": [1.82, 0.64, 0.84], "Hf20": [0.42, -1.12, -1.8], "O76": [2.32, -0.8, -0.75], "O86": [-1.6, -1.52, -1.35], "O81": [0.7, 0.26, 2.6], "O100": [-0.09, 0.69, -2.63], "O56": [0.83, 2.42, 1.14], "O75": [-2.26, 1.5, -0.86], "O62": [-1.95, 1.24, 1.74], "O54": [-1.47, -2.17, 1.32], "O65": [0.72, -2.94, -0.5], "O70": [2.68, -1.08, 1.86], "Hf15": [-1.0, 2.52, -2.25], "O69": [3.06, 1.69, -0.56], "Hf35": [-0.24, 2.07, 2.95]}}, "change of HSE06's formation energy in a cell of twice the area, eV": 0.0}, {"charge": "−1", "formation_energy_eV": {"HSE06": 7.8, "HISS": 8.62, "r²SCAN": 7.0}, "in_HSE06": {"net_spin_moment_mu_B": 0, "atoms": [{"atom": "N268", "bonds_angstrom": {"Hf29": 1.989, "Hf21": 2.004, "Hf20": 2.041}, "bond_angles_degrees": [105.0, 110.4, 141.7], "iao_charge": -0.84}], "new_bonds_angstrom": {"Hf20–N268": 2.04, "Hf21–N268": 2.0, "Hf29–N268": 1.99}, "largest_move_of_a_host_atom_angstrom": {"within 5 Å": 0.09, "beyond": 0.07}, "localised_orbitals": [{"eV": 0.35, "spin": "both", "filling": 1.0, "share_on_the_near_atoms": 0.79, "largest_shares": {"N268": 0.47}}, {"eV": 0.82, "spin": "both", "filling": 1.0, "share_on_the_near_atoms": 0.84, "largest_shares": {"N268": 0.52}}, {"eV": 1.21, "spin": "both", "filling": 1.0, "share_on_the_near_atoms": 0.93, "largest_shares": {"N268": 0.59}}], "included_correction_for_periodic_images_eV": 0.02, "near_atoms_angstrom": {"N268": [0.04, -0.01, -0.04], "Hf21": [-1.88, -0.42, 0.39], "Hf29": [1.73, 0.6, 0.8], "Hf20": [0.43, -1.07, -1.74], "O86": [-1.58, -1.54, -1.36], "O76": [2.38, -0.83, -0.77], "O81": [0.7, 0.28, 2.63], "O100": [-0.13, 0.68, -2.73], "O56": [0.84, 2.45, 1.17], "O75": [-2.28, 1.53, -0.88], "O62": [-1.94, 1.25, 1.74], "O54": [-1.49, -2.2, 1.33], "O65": [0.74, -2.99, -0.52], "O70": [2.66, -1.08, 1.86], "Hf15": [-0.99, 2.49, -2.26], "O69": [3.04, 1.69, -0.58], "Hf35": [-0.24, 2.08, 2.95]}}, "change of HSE06's formation energy in a cell of twice the area, eV": 0.01}], "to_add_to_HSE06's_formation_energies_eV": {"with O from monoclinic HfO₂ that is in equilibrium with the element Hf": -5.45}, "charges_tried_and_not_held": {"r²SCAN": {"−2": "an electron lay in the stack's own empty states, wholly or in part", "−3": "an electron lay in the stack's own empty states, wholly or in part"}}, "agreement_of_the_functionals": {"formation_energies_of_one_sign": "4 of 7"}, "run_times": ["r²SCAN relaxation in our DFT code (267 atoms): 128 s on 16 vCPUs (AMD EPYC).", "search of the defect's forms with the learned potential PET-MAD, 2 runs (267 atoms): 164 to 181 s each on 16 vCPUs (Intel Xeon).", "r²SCAN single point with a search for lower states in our DFT code (267 atoms): 174 s on 32 vCPUs (AMD EPYC).", "r²SCAN rough single points on the proposed forms in our DFT code, 3 runs (267 atoms): 73 to 304 s each on 16 vCPUs (AMD EPYC 9755, Intel Xeon 6975P-C).", "r²SCAN relaxation in our DFT code, 38 runs (267 atoms): 12 to 60 s each on one H100.", "relaxations with a learned potential, and not DFT, 12 runs (267 atoms): 7 to 20 s each on one shared H100.", "r²SCAN single point with a search for lower states in our DFT code, 9 runs (267 atoms): 19 to 55 s each on one H100.", "HSE06 relaxation in our DFT code (267 atoms): 445 s on 32 vCPUs (AMD EPYC).", "HSE06 single point with a search for lower states in our DFT code (267 atoms): 61 s on one H200.", "HSE06 relaxation in our DFT code, 18 runs (267 to 534 atoms): 20 to 154 s each on one H100.", "HSE06 single point with a search for lower states in our DFT code, 18 runs (267 atoms): 61 to 182 s each on one H100.", "HISS single point with a search for lower states in our DFT code, 7 runs (267 atoms): 78 to 121 s each on one H100.", "HISS single point with a search for lower states in our DFT code (267 atoms): 89 s on one H200.", "TASK single point with a search for lower states in our DFT code, 7 runs (267 atoms): 18 to 21 s each on one H100.", "TASK single point with a search for lower states in our DFT code (267 atoms): 20 s on one H200."]}